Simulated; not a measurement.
{"formula": "PtTe2", "space_group": "P6_3mc", "property": "band gap", "method": {"name": "HSE06, without phonons or spin–orbit coupling, but for the values that name the coupling", "program": "dft", "known_error": "In our tests HSE06 closed several narrow gaps, of up to 0.3 eV, and an optical one of 0.75 eV. A zero can also be false where the real crystal has a lower symmetry."}, "notes": ["The calculation keeps the crystal's symmetry, so it could miss a gap that needs orbitals or charges to order, or atoms to pair."], "structure": {"cell": {"a": 3.996, "c": 11.471}, "sites": [["Pt", "2b", "1/3", "2/3", 0], ["Te", "2a", 0, 0, 0.1213], ["Te", "2b", "1/3", "2/3", 0.3795]], "relaxed_in": "r²SCAN+rVV10", "starting_structure": "a calculated one from the Open Quantum Materials Database"}, "values": {"band_gap_eV": 0.0, "band_gap_with_spin_orbit_eV": 0.0}, "measured": ["Measured on PtTe2 (1T monolayer, P-3m1): band gap 0.51 eV (monolayer, film, scanning tunneling spectroscopy).", "Measured on PtTe2 (layered 1T, P-3m1): band gap 0.5 eV (monolayer, scanning tunneling spectroscopy)."], "ground_state": {"method": "r²SCAN+rVV10", "program": "dft", "energy_above_hull_meV_per_atom": 13, "band_gap_eV": 0.0, "band_gap_with_spin_orbit_eV": 0.0, "magnetic_order": "none"}, "notes_on_the_results": {"notes": ["When HSE06 is made self-consistent with spin–orbit coupling, there is still no gap.", "The remaining notes are on the crystal's structure and ground state.", "The crystal's relaxation began in space group Cmc2_1 with 6 atoms in the primitive cell, and ended within 0.03 Å of the higher symmetry of space group P6_3mc.", "The crystal lies 13 meV per atom above another structure of this formula, a measured one (COD 1537197) in space group P-3m1."]}, "run_times": {"this_property": ["HSE06 single point with band energies (6 atoms, 96 k-points, bands at 6 k-points): 35 s on 16 vCPUs (AMD EPYC).", "HSE06 single point (6 atoms, 96 k-points): 17 s on 16 vCPUs (Intel Xeon).", "r²SCAN+SOC single point with band energies (6 atoms, 225 k-points, with a search for the band edges over many further k-points): 18 s on 16 vCPUs (AMD EPYC).", "HSE06+SOC single point with band energies (6 atoms, 96 k-points, bands at 1 k-point): 2.6 min on 16 vCPUs (AMD EPYC).", "r²SCAN single point, 2 runs (6 atoms): 8 s (60 k-points) and 25 s (648 k-points) on 4 vCPUs (AMD EPYC).", "r²SCAN single point with band energies (6 atoms, 300 k-points, bands at 264 k-points): 9 s on 16 vCPUs (AMD EPYC).", "Together these used 65 vCPU-minutes."]}}